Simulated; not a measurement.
{"formula": "K4EuGe2Se6", "space_group": "C2", "property": "refractive index and optical absorption", "method": {"name": "r²SCAN+rVV10 by independent particles, moved to HSE06's gap, without excitons, local fields, phonons or spin–orbit coupling", "program": "dft", "known_error": "We have no test on magnets, and in our tests on 54 other crystals with direct gaps over 1.2 eV, it missed the refractive index measured below the gap by 3% on average."}, "notes": ["The onsets share the error of HSE06's gap. In our tests on three rock-salt chalcogenides of divalent europium, HSE06's gap was 1 to 1.5 eV narrower than the measured one, and we have no test on its other compounds.", "Coordinates of k are in the reciprocal axes of the conventional cell.", "The remaining notes are on the crystal's structure and ground state.", "r²SCAN can make the volume of a compound of divalent Eu 5% too small.", "r²SCAN puts europium's filled 4f states too high, so the real gap may be much wider than r²SCAN's.", "r²SCAN+rVV10 can choose the wrong magnetic order, or give one to a crystal that really has none."], "caution": "Some of these results are doubtful; see the notes after them.", "structure": {"cell": {"a": 7.418, "b": 12.792, "c": 8.556, "beta": 106.7}, "sites": [["K", "2a", 0, 0, 0], ["K", "2a", 0, 0.3081, 0], ["K", "2a", 0, 0.6428, 0], ["K", "2b", 0, 0.1515, 0.5], ["Eu", "2b", 0, 0.482, 0.5], ["Ge", "4c", 0.0486, 0.8184, 0.6485], ["Se", "4c", 0.2129, 0.658, 0.728], ["Se", "4c", 0.2266, 0.8293, 0.2631], ["Se", "4c", 0.2487, 0.9655, 0.7334]], "relaxed_in": "r²SCAN+rVV10", "starting_structure": "a guess, made by putting other elements into another crystal's structure, and relaxing or resizing it with learned potentials"}, "values": {"refractive_index_at_long_wavelengths": 2.11, "electronic_permittivity": 4.47, "refractive_index_at_589_nm": 2.29, "refractive_index_at_589_nm_by_polarisation": {"perpendicular to the ab plane": 2.13, "along b": 2.35, "along a": 2.37}, "birefringence_at_long_wavelengths": 0.138, "birefringence_at_589_nm": 0.236, "abbe_number": null, "onset_of_direct_absorption_at_1_per_μm_eV": 2.27, "onset_above_band_gap_eV": 0.18, "onset_of_direct_absorption_at_10_per_μm_eV": 2.97, "direct_absorption_at_589_nm_per_μm": 0.043, "efficiency_of_an_ideal_solar_cell_0.5_μm_thick_by_direct_absorption_percent": 14.8}, "ground_state": {"method": "r²SCAN+rVV10", "program": "dft", "energy_above_hull_meV_per_atom": 0, "magnetic_order": "ferromagnetic", "kind_of_order_is_decided_in_this_method": false}, "notes_on_the_results": {"notes": ["Every transition is moved up by 1.67 eV, which makes the least direct gap 2.10 eV, as in HSE06. That is also its band gap, to within 0.02 eV.", "The transition across r²SCAN+rVV10's least direct gap, at the zone-boundary point k = (0, 0, 0.5), is forbidden or nearly so: its Kane energy 2|p|²/m is under 0.01 eV. The first transition at that point whose mean Kane energy is 1 eV or more lies 2.33 eV higher.", "Some polarisation reaches 1 per μm at 2.24 eV, and at 2.35 eV all of them do, a spread of 0.12 eV. The first polarisation lies along a and the last perpendicular to the ab plane, 86° apart.", "Up to 9 eV, the mean ε₂, smoothed by 0.1 eV, has 5 peaks, of which the lowest in energy and the most prominent are 1.2 at 2.8 eV, 2.7 at 4.6 eV, 8.7 at 6.9 eV and 6.3 at 8.2 eV.", "Light of 589 nm lies above the direct gap, so the index there is the real part of a complex one, which we haven't tested and which can change fast with the wavelength. The mean index doesn't rise from 656 nm to 486, where it is 2.22 and 2.14, so it has no Abbe number.", "Sunlight (AM1.5G) offers 12.7 mA/cm² above the band gap of 2.09 eV, of which a film 500 nm thick on a mirror, with no reflection at its front, absorbs 9.0. With only the radiative loss of a perfect absorber with that gap, a film's efficiency would be 14.8%. That is as uncertain as the absorption near the edge.", "The shift exceeds the gap that it corrects, so the strength of the absorption near the edge is uncertain. Where that absorption is strong, the index is uncertain too, even at long wavelengths. In a magnet one shift for all transitions is crude, and those within an ion's own shell, which colour many such crystals, are missing. r²SCAN+rVV10 misplaces the f levels of Eu, so the transitions from or to them are unreliable.", "The remaining notes are on the crystal's structure and ground state.", "The magnetic order is undecided, since the lowest states are too close to rank with confidence. The spins lie 7.4 Å or more apart and hardly couple, so they would be paramagnetic at all but the lowest temperatures."]}, "run_times": {"this_property": ["HSE06 single point with band energies (13 atoms, 3×3×3 k-mesh, bands at 8 k-points, spin-polarised): 67 s on 16 vCPUs (AMD EPYC).", "r²SCAN+rVV10 single point with independent-particle optics (13 atoms, 96 k-points, 173 bands, k·p interpolation between the k-points, spin-polarised): 2.6 min on 16 vCPUs (Intel Xeon).", "r²SCAN+rVV10 single point with independent-particle optics (13 atoms, 96 k-points, 1 k-point for the optics, 30 empty bands, spin-polarised): 2.5 min on 16 vCPUs (Intel Xeon).", "Together these used 99 vCPU-minutes."]}}